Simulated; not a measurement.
{"formula": "ZnAl2Se3S", "space_group": "P1", "property": "infrared spectrum", "method": {"name": "r²SCAN, from the harmonic vibrations at Γ and the Born charges", "program": "dft", "known_error": "In our tests of r²SCAN on 200 measured infrared and Raman lines of 41 crystals, half of the frequencies were within 1.6% and nine in ten within 7%, soft ones worst, but no intensity was compared with a measurement."}, "notes": ["By symmetry, the optical modes are 18A, seen in both Raman and infrared spectra.", "Only a few kinds of bond are examined in naming a mode's motion, so it may also stretch others.", "The lines are at their harmonic, transverse frequencies. Stability away from Γ wasn't calculated. Intensities are areas, averaged over directions and for a mole of the formula as it's written. A relative one has the largest as 100. Only the main shares of the kinetic energy are given.", "The remaining notes are on the crystal's structure and ground state.", "The gap in r²SCAN is typically 20 to 30% too narrow, by our tests."], "caution": "Some of these results are doubtful; see the notes after them.", "structure": {"cell": {"a": 5.504, "b": 5.517, "c": 6.625, "alpha": 114.62, "beta": 113.78, "gamma": 90.62}, "sites": [["Zn", "1a", 0, 0, 0], ["Al", "1a", 0.5109, 0.5101, 0.9999], ["Al", "1a", 0.7537, 0.2659, 0.5098], ["Se", "1a", 0.1349, 0.1237, 0.7368], ["Se", "1a", 0.3843, 0.8765, 0.2668], ["Se", "1a", 0.8911, 0.4033, 0.2669], ["S", "1a", 0.63, 0.6201, 0.7523]], "relaxed_in": "r²SCAN", "starting_structure": "a calculated one from the Open Quantum Materials Database"}, "values": {"infrared_active_lines": 18, "strongest_line_cm-1": 332, "its_intensity_km_per_mol": 506, "total_intensity_km_per_mol": 2354, "highest_polar_longitudinal_frequency_cm-1": 458, "lines": [{"frequency_cm-1": 88, "symmetry": "A", "relative_intensity": 2, "raman_active": true, "kinetic_energy": "Se 61%, Zn 30%"}, {"frequency_cm-1": 95, "symmetry": "A", "relative_intensity": 3, "raman_active": true, "kinetic_energy": "Se 56%, Zn 29%"}, {"frequency_cm-1": 108, "symmetry": "A", "relative_intensity": 0, "raman_active": true, "kinetic_energy": "Zn 47%, Se 36%"}, {"frequency_cm-1": 131, "symmetry": "A", "relative_intensity": 1, "raman_active": true, "kinetic_energy": "Se 73%, Al 17%"}, {"frequency_cm-1": 141, "symmetry": "A", "relative_intensity": 2, "raman_active": true, "kinetic_energy": "Se 86%"}, {"frequency_cm-1": 145, "symmetry": "A", "relative_intensity": 2, "raman_active": true, "kinetic_energy": "Se 56%, Al 22%"}, {"frequency_cm-1": 177, "symmetry": "A", "relative_intensity": 6, "raman_active": true, "kinetic_energy": "S 44%, Se 40%"}, {"frequency_cm-1": 197, "symmetry": "A", "relative_intensity": 19, "raman_active": true, "kinetic_energy": "Se 55%, Zn 40%"}, {"frequency_cm-1": 201, "symmetry": "A", "relative_intensity": 9, "raman_active": true, "kinetic_energy": "Se 59%, S 19%, Zn 19%"}, {"frequency_cm-1": 210, "symmetry": "A", "relative_intensity": 13, "raman_active": true, "kinetic_energy": "Se 58%, Zn 37%"}, {"frequency_cm-1": 248, "symmetry": "A", "relative_intensity": 6, "raman_active": true, "kinetic_energy": "Se 57%, S 24%, Al 18%"}, {"frequency_cm-1": 276, "symmetry": "A", "relative_intensity": 11, "raman_active": true, "kinetic_energy": "S 68%", "motion": "stretches Zn–S"}, {"frequency_cm-1": 332, "symmetry": "A", "relative_intensity": 100, "raman_active": true, "kinetic_energy": "Al 75%, Se 24%"}, {"frequency_cm-1": 341, "symmetry": "A", "relative_intensity": 67, "raman_active": true, "kinetic_energy": "Al 79%, Se 21%"}, {"frequency_cm-1": 368, "symmetry": "A", "relative_intensity": 10, "raman_active": true, "kinetic_energy": "Al 83%"}, {"frequency_cm-1": 375, "symmetry": "A", "relative_intensity": 65, "raman_active": true, "kinetic_energy": "Al 86%"}, {"frequency_cm-1": 414, "symmetry": "A", "relative_intensity": 49, "raman_active": true, "kinetic_energy": "Al 71%, S 27%", "motion": "stretches Al–S"}, {"frequency_cm-1": 417, "symmetry": "A", "relative_intensity": 100, "raman_active": true, "kinetic_energy": "Al 53%, S 46%", "motion": "stretches Al–S"}]}, "ground_state": {"method": "r²SCAN", "program": "dft", "energy_above_hull_meV_per_atom": 6, "magnetic_order": "none"}, "notes_on_the_results": {"notes": ["The second strongest line, at 417 cm⁻¹, is 100% as strong as the strongest, so a small error could make them change places.", "The Born charges, as means over directions and each element's atoms, are 2.04 for Zn, 2.52 for Al, −1.70 for Se and −2.00 for S. A line's dipole needn't follow from the mean Born charges, since their principal values run from −2.25 to −0.90 for Se and from −2.57 to −1.18 for S."]}, "run_times": {"this_property": ["r²SCAN DFPT Γ-point phonons, permittivity and Born charges with their ground state (7 atoms, 4×4×4 k-mesh, further k-points of its own for the field's response): 45 s on 16 vCPUs (AMD EPYC)."]}}